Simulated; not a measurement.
{"formula": "AgZnPO4", "space_group": "P2_1/c", "property": "point defect", "of": {"defect": "Zn vacancy"}, "method": {"name": "r²SCAN supercell at one k-point, searched from several starting structures in PBEsol, corrected for its size, and set against HSE06's band edges", "program": "VASP 6.6.1, with our DFT code for the band edges and the permittivity, and pydefect 0.10.1 for the correction", "known_error": "This sort of defect wasn't checked systematically, but donors' levels deeper than 0.1 eV were 0.4 eV from measured ones on average, and anion vacancies' 0.6 eV, and localised holes were up to 0.8 eV too deep; formation energies were 0.5 eV off for Schottky and Frenkel pairs, nearly all in halides, and a like calculation of neutral oxygen vacancies was 0.8 eV off."}, "notes": ["Charges from +2 to −2 were calculated, in a supercell of 112 atoms whose images lie 12.5 Å apart. There, at one mean-value k-point, away from Γ, VASP relaxed 43 defect structures with PBEsol, and then, with r²SCAN, the best at each charge that the defect held. A relaxation stops, often at its first step in the second functional, once it is predicted to gain under 4 meV more in the first or 8 meV in the second, and that gain is counted. One that runs out of steps may have up to 50 meV left. The size correction (after Kumagai and Oba) uses a static permittivity of 5.9 to 7.4 by axis.", "At a charge of 0 or above, the vacancy's holes can bond the anions around it in many ways. So further starting structures brought those anions together, or moved one towards the empty site. The most promising new structures, if any, were also relaxed in r²SCAN, and count where it finds them clearly lower. A still lower one isn't ruled out.", "The remaining notes are on the crystal's structure and ground state.", "r²SCAN puts Cu's and Ag's filled d levels too high, so such a compound's gap is typically 0.8 to 1.5 eV too narrow, and can close."], "caution": "Some of these results are doubtful; see the notes after them.", "values": {"host_band_gap_eV": 3.59, "stable_charges": [0, -1, -2], "further_charges_may_be_stable": true, "transition_levels": [{"charges": "0/-1", "above_valence_band_eV": null, "below_conduction_band_eV": null}, {"charges": "-1/-2", "above_valence_band_eV": 2.32, "below_conduction_band_eV": 1.27, "kind": "hole localised at the defect"}], "formation_energy_with_fermi_level_at_valence_band_top_eV": {"0": null, "-1": 3.55, "-2": 5.87}, "formation_energy_with_fermi_level_in_mid_gap_eV": 1.75, "growth_for_these_energies": {"favours_the_defect": "most", "chemical_potentials_from_elements_at_0_K_eV": {"Zn": -2.8}, "in_equilibrium_with": ["O₂ gas at 1000 K and 1 bar", "solid Ag₃PO₄ (structure by analogy)", "solid Zn₂P₂O₇ from the Materials Project"]}, "opposite_growth": {"chemical_potentials_from_elements_at_0_K_eV": {"Zn": -2.53}, "in_equilibrium_with": ["elemental Ag", "solid Zn₃(PO₄)₂ from the Materials Project"], "adds_to_formation_energy_eV": 0.26}, "unpaired_electrons": {"-1": 1, "-2": 0}, "capture_of_a_carrier": {"charge_before": -1, "captures": "electron", "zero_phonon_line_eV": 1.28, "relaxation_energy_eV": 1.19, "mean_phonon_energy_meV": 58, "huang_rhys_factor": null, "classical_barrier_to_nonradiative_capture_eV": 0.0, "emission_peak_if_radiative_eV": null, "emission_width_at_300_K_eV": null}}, "structure": {"cell": {"a": 5.119, "b": 10.447, "c": 8.871, "beta": 124.08}, "sites": [["Ag", "4e", 0.1705, 0.1058, 0.4843], ["Zn", "4e", 0.3429, 0.6579, 0.5262], ["P", "4e", 0.3853, 0.1059, 0.2066], ["O", "4e", 0.0709, 0.1221, 0.1905], ["O", "4e", 0.3509, 0.671, 0.1155], ["O", "4e", 0.351, 0.1645, 0.0377], ["O", "4e", 0.4771, 0.5371, 0.7237]], "relaxed_in": "r²SCAN", "starting_structure": "a measured one from the Crystallography Open Database"}, "ground_state": {"method": "r²SCAN", "program": "our DFT code", "energy_above_hull_meV_per_atom": 0, "magnetic_order": "none"}, "notes_on_the_results": {"notes": ["Aligned by the mean electrostatic potential, HSE06's valence-band top lies 0.90 eV below r²SCAN's, and its conduction-band bottom 0.47 eV above r²SCAN's, whose gap is 2.22 eV with the supercell's settings. Unless it is said below, a deep level stays put while those edges move, so its depth changes by that edge's shift.", "The level (0/−1) isn't given: a further hole may well be held like the one before it, but this method can't show how deeply. At the level (−1/−2) the hole is localised on a single Ag (one with 5 O neighbours). Its energy is taken from the orbital that it empties, in the distorted cell with that orbital filled, since r²SCAN would spread it out, and moves with the valence-band top from r²SCAN to HSE06. It isn't known whether the defect can turn positive.", "At a charge of −2, its 4 nearest O (at first 1.94 Å away) move by 0.1 to 0.4 Å outwards. At a charge of −1 the defect has the localised hole. 68% of its orbital is on one Ag, with 14% in all on two O nearby. The Ag's 5 bonds to O, of 2.30 to 2.60 Å, change by between −0.36 and +0.46 Å. The Ag moves 0.63 Å relative to those neighbours.", "At a charge of −1 the defect can capture an electron from the conduction-band bottom, which frees 1.28 eV. The atoms then move, by 8.8 amu^½ Å in mass-weighted distance, and give 1.19 eV to phonons, so the emission peaks at 0.08 eV. Of that relaxation, 0.29 eV is the correction for the cell's size, mostly for the ions' polarisation beyond it. The motion and its forces are only those within the cell. By the forces that set off that motion, the phonons' mean energy is 58 meV, and so the Huang–Rhys factor is 20. That makes the band 0.62 eV wide at half its height in the cold, and 0.69 eV at 300 K. The two states' parabolas cross 0.00 eV up, which is the classical barrier to capture without light. Any error in HSE06's gap passes into these energies. Stiff modes rule the phonons' mean energy, and far softer ones the atoms' motion, so that Huang–Rhys factor can't be trusted. By these energies so much of what the capture frees goes to phonons that it would hardly give light, so its peak and width are only for information. In our tests in GaN, this method's emission peaks were 0.15 to 0.9 eV too low.", "These further numbers aren't settled. A state at a charge of 0 isn't counted, since this method can't put a further, loosely held hole on the same footing as the trapped first one. If it is counted, then by r²SCAN's own states, at +2, +1, 0, −1 and −2, without the trapped one, (0/−1) lies 1.35 eV above the valence-band top.", "By this method a hole also traps itself in the perfect crystal, by 0.69 eV, so no more than the rest of its depth binds it to the defect.", "These numbers aren't settled, and are only for information. With the Fermi level at the valence-band top, the formation energy came out at 3.30 eV or less at a charge of 0. A bound isn't a run's energy, but that of the next charge with a weakly bound carrier added.", "With the Fermi level at the valence-band top, the formation energy is 4.50 eV at a charge of +1. By these runs that charge is never stable, and in a larger cell the defect may not keep it.", "O₂ is taken as no richer than at 1000 K and 1 bar, and all else is at 0 K. With the Fermi level less than 0.66 eV below the conduction-band bottom its energy is below zero, so it would form until it had pushed the Fermi level back.", "HSE06 often makes so wide a gap too narrow, by a few tenths of an eV or, in the widest, by over 2 eV, so levels may lie further from one edge or both than is given, and one just inside the true gap may be missed. The edges' error also passes into the formation energies of charged states, and of those with a shallow or localised carrier.", "The remaining notes are on the crystal's structure and ground state.", "An estimate puts this formula's other structure higher. It rests on a stored DFT result in our DFT code's r²SCAN+rVV10, shifted by a fit to the scale of our DFT code's r²SCAN. Only the shift depends on a structure that a learned potential relaxed."]}, "run_times": {"this_property": ["Our DFT code, r²SCAN single point (28 atoms, 36 k-points): 16 s on 4 vCPUs (Intel Xeon Platinum 8488C).", "Our DFT code, HSE06 single point with band energies (28 atoms, 45 k-points, bands at 3 k-points): 7.2 min on 16 vCPUs (Intel Xeon).", "Our DFT code, r²SCAN single point with band energies (28 atoms, 72 k-points, bands at 4 k-points): 6 s on 16 vCPUs (AMD EPYC).", "Our DFT code, r²SCAN DFPT Γ-point phonons, permittivity and Born charges with their ground state (28 atoms, 54 k-points, further k-points of its own for the field's response): 3.5 min on 16 vCPUs (AMD EPYC).", "pydefect, finite-size charge corrections, 43 runs: 1 to 4 s each on 4 vCPUs, summing to 93 s.", "Its runs, timed or not, include those on the perfect crystal, and any on an element, but not those behind its hull of competing phases."]}}